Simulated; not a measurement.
{"title": "HF breaking the Si–O back bond of (*N)(*O)₂SiF, with H₂O as the proton's relay, on amorphous Si₂N₂O with 1.7 NH₂, 3.4 OH and 3.4 NH per nm², at site 2", "sort": "cleavage of a back bond", "process": "chemical etching, by neutral molecules or atoms in a vacuum, with no ions, light or solvent", "equation": "(*N)(*O)₂SiF + HF(g) + H₂O(g) → (*N)(*O)SiF₂ + *OH + H₂O(g)", "notation": "A star marks an atom that is bound to the rest of the solid, a dot a dangling bond, and (g) one molecule or atom in the gas.", "surface": "amorphous Si₂N₂O with 1.7 NH₂, 3.4 OH and 3.4 NH per nm². On the reacting Si atom, F took the place of NH₂. The values are those of this slab's site 2 alone, and a glass's other sites can differ widely, even with the same formula.", "molecules": ["HF, hydrogen fluoride", "H₂O, water"], "series": [{"series": "A molecule breaks one of a surface atom's bonds (the etchant: HF; the surface: amorphous Si₂N₂O with 1.7 NH₂, 3.4 OH and 3.4 NH per nm²; the site: 2; the bond: to *O (a back bond); the atom's end groups: F; the atom's bonds to the solid: 3)", "what_changes": "the proton's relay", "here": "H₂O"}, {"series": "A molecule breaks one of a surface atom's bonds (the etchant: HF; the proton's relay: H₂O; the surface: amorphous Si₂N₂O with 1.7 NH₂, 3.4 OH and 3.4 NH per nm²; the site: 2; the atom's end groups: F; the atom's bonds to the solid: 3; the kind of bond: one to the solid)", "what_changes": "the bond", "here": "to *O (a back bond)"}, {"series": "A molecule breaks one of a surface atom's bonds (the etchant: HF; the proton's relay: H₂O; the surface: amorphous Si₂N₂O with 1.7 NH₂, 3.4 OH and 3.4 NH per nm²; the site: 2; the bond: to *O (a back bond); the atom's bonds to the solid: 3)", "what_changes": "the atom's end groups", "here": "F"}, {"series": "A molecule breaks one of a surface atom's bonds (the etchant: HF; the proton's relay: H₂O; the atom's end groups: F; the atom's bonds to the solid: 3; the kind of bond: one to the solid)", "what_changes": "the surface and its site, and where an atom has unlike bonds the one that breaks", "here": "amorphous Si₂N₂O with 1.7 NH₂, 3.4 OH and 3.4 NH per nm²; site 2; (*N)(*O)₂SiF; bond to *O (a back bond)"}, {"series": "A molecule breaks one of a surface atom's bonds (the etchant: HF; the proton's relay: H₂O; the surface: amorphous Si₂N₂O with 1.7 NH₂, 3.4 OH and 3.4 NH per nm²; the site: 2; the atom's end groups at first: F; the kind of bond: one to the solid; the earlier steps' gas: HF)", "what_changes": "the number of earlier steps on that atom, and where an atom has unlike bonds the one that breaks", "here": "0, (*N)(*O)₂SiF, bond to *O (a back bond)"}], "method": {"slab": "The slab was cut from a glass that learned NEP potentials quenched from the melt, and that r²SCAN+rVV10 relaxed to zero stress. Its lower part is held, and the cut bonds there are capped with H. The learned PET-MAD-S 1.6 annealed both the glass and the slab's top, and r²SCAN+rVV10 then chose among several forms. For this record DFT relaxed all but the 43 held atoms of the slab's 113 (Si₃₅N₃₇H₂₂O₁₈F), in a periodic cell of 10.92 by 10.79 Å at 90° (1.18 nm²) that is 25 Å high. The cell's sides and the held atoms' places were set beforehand, with our DFT code, another plane-wave PAW code.", "dft": "Plane-wave PAW DFT in VASP 6.6.1, with a cutoff of 500 eV, the Γ point alone, Gaussian smearing of 0.01 eV and a dipole correction. Each gas is one molecule in a box, at the same cutoff. The PAW datasets are VASP's F_GW_new, H_GW, N_GW_new, O_GW_new and Si, whose projectors are applied in real space on slabs. Structures were converged on r²SCAN+rVV10's own forces, to 0.03 eV/Å unless a doubt says otherwise, by our optimiser, in which a learned potential only chooses the next point. Each energy is then a single point from a fresh start, with its total moment held at a whole number. Where a closed shell on a slab had orbitals that polarise easily, or a narrow gap, a start with opposed moments was tried too, and a triplet if that won, if the gap was narrow or, in r²SCAN+rVV10, if one atom had filled and empty levels close together. A molecule with a small gap was tried at other total moments. Other methods began from r²SCAN+rVV10's moments, and on a slab kept an open shell's total. The lowest state is given, and that search can miss a lower one. The values in HSE06-D3(BJ), rev-vdW-DF2 and RPBE are such single points on r²SCAN+rVV10's structures, and not those methods' own minima or saddles. RPBE has no dispersion term, so can put a state that dispersion binds, as it does a large adsorbed molecule, far too high. Short launches in RPBE start each run, seed its spins, and print the charges of r²SCAN+rVV10's orbitals, which they then hold still. Their energies and forces, of which VASP can warn, aren't used. HSE06's exact exchange is on VASP's coarser grid (PRECFOCK = Fast), which by an estimate puts about 1% of such cases off by 0.02 to 0.05 eV, or over 10% of a small value.", "search": "Paths were searched with the potential PET-MAD (PET-MAD-S 1.6, learned from r²SCAN without spin), with D3(BJ) added. From 2 choices of reacting atoms it relaxed 179 poses with the bonds half made, tried to climb from 32 of them to saddles, and drove the bonds from 16 other starts, and found 4 paths, repeats included. 3 of the lowest paths were then tried in DFT. Each saddle has a negative curvature in DFT, and was followed down on both sides. A lower path, or another reaction altogether, may exist. Any barrier between the gas and the path's start wasn't searched for in DFT. Beside those counts, a second search from 39 new starts, with another learned potential, offered DFT no further path. The lowest product was also sought by a second search, from new starts. Adsorbed forms were then sought again, by 350 relaxations on PET-MAD, this time also keeping those in which a proton passes to a base. Some began on the nearby NH₂ groups, which was only tried for hydrogen halides. DFT relaxed none of the new forms. ", "zero_point_terms": "They are harmonic, from the vibrations of 11 atoms at and around the reacting bonds, with all the others held. DFT's are from central differences of 0.03 Å, which soften the turning of an X–H, so that a free H₂'s or HF's reads up to about 200i cm⁻¹. "}, "known_errors": ["Where 17 saddles from the same search were set against experiments, mostly for small molecules on silicon and metals, r²SCAN+rVV10's energy from the gas was off by 0.38 eV on average (70% of their mean size), and too low in 16. Against seven measured activation energies of eliminations from silanes, halodisilanes and germanes in the gas, r²SCAN+rVV10 with zero-point terms was off by 0.18 eV on average (8%), and missed our mark on the changes between like reactions (0.28 eV off, or about 100% of their mean size). On those molecules ωB97M-V (7%) and CCSD(T) (5%) met our marks. The highest step of one atom's removal didn't predict the measured activation energies of eight whole etches of Si and SiO₂, and missed our mark. Three of those, all by halogens or their atoms, had a stage for which no path to a stable product was found, and the other five were off by 0.8 eV on average (about 80%). These checks, and any counts of repeated searches, are from calculations in our DFT code, another code. The quickest 26 of 28 steps that were searched afresh in both codes had the same sort of outcome, though in one a search found only a part of the path. Their r²SCAN+rVV10 barriers and other energies differed by a mean 0.018 eV (under 2%), and by at most 0.05 eV but for two reaction energies (0.13 and 0.28 eV), whose searches probably found different products. The other 2 weren't compared.", "In a random 44 steps with a whole barrier, a harder search from another seed moved that by a mean 0.04 eV (3%), and lowered no highest saddle by over 0.05 eV, but in two it found only a barrier 0.3 or 0.5 eV (5 or 48%) higher. Of eight with a partial or stray path, it lowered one by 1.05 eV (75% of those barriers' mean). Of 11 with no barrier, it gave a saddle in one. ", "Energies are electronic ones, extrapolated to no smearing, with no zero-point, thermal or entropy terms and no spin–orbit coupling. They hold for this slab and coverage, and the slab's size wasn't varied for this case.", "A lower adsorbed form may still lie nearby. "], "doubts": ["This is one patch of 1.2 nm² of one glass, whose sites differ from each other and from other patches'. Its top has tetrahedra that share an edge, which may be unusually reactive."], "reacting_bonds": {"mechanism_searched": "The reacting Si atom gains F, and the O atom from which it parts gains H. The proton goes by way of H₂O, which takes it and gives up one of its own.", "site_and_mechanism": "by a relay", "bonds_to_form": ["Si84–F114", "O116–H115", "O74–H117"], "bonds_to_break": ["F114–H115", "O116–H117", "Si84–O74"]}, "outcome": "Three saddles were found on the path. The step's largest rise is from the adsorbed complex to the products apart. Its path passes a lower adduct in which the bond stays as a dative one (intermediate 2, 0.18 eV below the product in r²SCAN+rVV10 with the relay still bound, and perhaps far less without it), and like steps that are written as additions stop at that adduct. ", "values": [{"quantity": "barrier", "definition": "The energy of saddle 2 less that of the adsorbed complex. It's the path's largest rise from a minimum to a later saddle. The path itself starts 0.22 eV above the latter, and no barrier between those two was calculated.", "eV": {"r²SCAN+rVV10": 0.92, "HSE06-D3(BJ)": 1.03, "rev-vdW-DF2": 0.99, "RPBE": 1.35}, "agreement": "The slab's 3 methods with dispersion span 0.11 eV, or 12% of r²SCAN+rVV10's value.", "zero_point_term_to_add_eV": {"r²SCAN+rVV10": 0.03}}, {"quantity": "saddle's energy from the gas", "definition": "The energy of saddle 2 less that of the reactants apart. It's negative where the saddle lies below the gas's level.", "eV": {"r²SCAN+rVV10": -0.64, "HSE06-D3(BJ)": -0.41, "rev-vdW-DF2": -0.48, "RPBE": 0.58}, "agreement": "The slab's 3 methods with dispersion agree on the sign, and span 0.23 eV, or 36% of r²SCAN+rVV10's value. RPBE, without dispersion, has the opposite sign to r²SCAN+rVV10.", "zero_point_term_to_add_eV": {"r²SCAN+rVV10": 0.21}}, {"quantity": "reverse barrier", "definition": "The energy of saddle 2 less that of intermediate 2. It's the largest such rise on the way back from the path's end. Each method takes its own largest such value, among the sound states that it calculated, so in RPBE it's from the path's end to saddle 2.", "eV": {"r²SCAN+rVV10": 0.62, "HSE06-D3(BJ)": 0.62, "rev-vdW-DF2": 0.59, "RPBE": 0.6}, "agreement": "The slab's 3 methods with dispersion span 0.03 eV, or 5% of r²SCAN+rVV10's value.", "zero_point_term_to_add_eV": {"r²SCAN+rVV10": 0.01}}, {"quantity": "largest rise", "definition": "Each method's own largest rise from one state to a later one, between the reactants and the products, among the states that it calculated. In r²SCAN+rVV10 it's from the adsorbed complex to the products apart.", "eV": {"r²SCAN+rVV10": 1.1, "HSE06-D3(BJ)": 1.15, "rev-vdW-DF2": 1.13, "RPBE": 1.35}, "agreement": "The slab's 3 methods with dispersion span 0.05 eV, or 5% of r²SCAN+rVV10's value.", "zero_point_term_to_add_eV": {"r²SCAN+rVV10": -0.09}}, {"quantity": "adsorption energy", "definition": "The energy of the adsorbed complex less that of the reactants apart. It's negative where the gas binds, before it reacts. Only places near the reacting sites were searched.", "eV": {"r²SCAN+rVV10": -1.56, "HSE06-D3(BJ)": -1.44, "rev-vdW-DF2": -1.47, "RPBE": -0.78}, "agreement": "The slab's 3 methods with dispersion agree on the sign, and span 0.12 eV, or 8% of r²SCAN+rVV10's value. RPBE, without dispersion, has the same sign as r²SCAN+rVV10.", "zero_point_term_to_add_eV": {"r²SCAN+rVV10": 0.18}}, {"quantity": "reaction energy", "definition": "The energy of the products apart less that of the reactants apart. It's negative where the step releases energy. The surface after was relaxed from this path's end, and may not be in its lowest form.", "eV": {"r²SCAN+rVV10": -0.46, "HSE06-D3(BJ)": -0.29, "rev-vdW-DF2": -0.34, "RPBE": 0.05}, "agreement": "The slab's 3 methods with dispersion agree on the sign, and span 0.17 eV, or 37% of r²SCAN+rVV10's value. RPBE, without dispersion, has the opposite sign to r²SCAN+rVV10.", "zero_point_term_to_add_eV": {"r²SCAN+rVV10": 0.09}}, {"quantity": "reaction energy to the lowest product found", "definition": "The same equation's energy, to the lowest product of a separate search over sites and conformers, which a learned potential proposed and DFT relaxed. No path to that product is given. This case's series take this value. Its route or site: by a relay. In it O74 is bonded to H117 and Si60; Si84 is bonded to F114, O78, F113 and N77; F114 is bonded to Si84; H117 is bonded to O74.", "eV": {"r²SCAN+rVV10": -0.51, "HSE06-D3(BJ)": -0.35, "rev-vdW-DF2": -0.4, "RPBE": -0.04}, "agreement": "The slab's 3 methods with dispersion agree on the sign, and span 0.16 eV, or 31% of r²SCAN+rVV10's value. RPBE, without dispersion, has the same sign as r²SCAN+rVV10."}, {"quantity": "reaction energy before anything leaves", "definition": "The energy of the path's end less that of the reactants apart.", "eV": {"r²SCAN+rVV10": -1.01, "HSE06-D3(BJ)": -0.81, "rev-vdW-DF2": -0.85, "RPBE": -0.02}, "agreement": "The slab's 3 methods with dispersion agree on the sign, and span 0.20 eV, or 20% of r²SCAN+rVV10's value.", "zero_point_term_to_add_eV": {"r²SCAN+rVV10": 0.23}}, {"quantity": "desorption energy of what leaves", "definition": "The energy of the products apart less that of the path's end. It includes the surface's relaxation afterwards, and no barrier to it was searched for.", "eV": {"r²SCAN+rVV10": 0.56, "HSE06-D3(BJ)": 0.52, "rev-vdW-DF2": 0.5, "RPBE": 0.07}, "agreement": "The slab's 3 methods with dispersion agree on the sign, and span 0.06 eV, or 11% of r²SCAN+rVV10's value. RPBE, without dispersion, has the same sign as r²SCAN+rVV10.", "zero_point_term_to_add_eV": {"r²SCAN+rVV10": -0.14}}], "rate_constants": {"about": "log₁₀ of rates in s⁻¹ over one saddle at one site, by harmonic transition-state theory. Each takes its method's energies, and r²SCAN+rVV10's quantum vibrations of the atoms that the zero-point terms cover, with those under 50 cm⁻¹ raised to that. The spread is that of the methods with dispersion. It isn't the whole error, since tunnelling, other paths, anharmonic motion and the other atoms' entropy are left out. None is given where a barrier is too low for the theory, or from a molecule that the method binds by under 3kT. They haven't been checked against measurements, and aren't rates of growth or etching.", "tables": [{"of": "From the adsorbed complex over saddle 2. The molecule can desorb instead, so this doesn't rank gases by how readily they react. The products lie above this saddle, so the whole step can be far slower.", "rates": [{"celsius": 25, "log10_per_second": {"r²SCAN+rVV10": -4.3, "HSE06-D3(BJ)": -6.2, "rev-vdW-DF2": -5.5, "RPBE": -11.7}, "spread_in_decades": 1.9}, {"celsius": 250, "log10_per_second": {"r²SCAN+rVV10": 2.3, "HSE06-D3(BJ)": 1.2, "rev-vdW-DF2": 1.7, "RPBE": -1.8}, "spread_in_decades": 1.1}, {"celsius": 600, "log10_per_second": {"r²SCAN+rVV10": 5.8, "HSE06-D3(BJ)": 5.2, "rev-vdW-DF2": 5.4, "RPBE": 3.3}, "spread_in_decades": 0.6}]}, {"of": "Backwards from intermediate 2 over saddle 2. The molecule can desorb instead, so this doesn't rank gases by how readily they react.", "rates": [{"celsius": 25, "log10_per_second": {"r²SCAN+rVV10": 1.8, "HSE06-D3(BJ)": 1.7, "rev-vdW-DF2": 2.2, "RPBE": null}, "spread_in_decades": 0.5}, {"celsius": 250, "log10_per_second": {"r²SCAN+rVV10": 6.4, "HSE06-D3(BJ)": 6.4, "rev-vdW-DF2": 6.7, "RPBE": null}, "spread_in_decades": 0.3}, {"celsius": 600, "log10_per_second": {"r²SCAN+rVV10": 8.9, "HSE06-D3(BJ)": 8.8, "rev-vdW-DF2": 9.0, "RPBE": null}, "spread_in_decades": 0.2}]}]}, "states": {"about": "All of these are r²SCAN+rVV10's, unless a key names another method. An atom's number is its place in the cell, and a bonded neighbour is any atom within about 1.3 times the sum of the covalent radii, which at a saddle can be a mere contact. Energies count from the surface before the step, with any arriving gas far away. An imaginary wavenumber is from DFT's curvature along a direction that the optimiser's model gave, so its size is roughly a lower limit. Stiff vibrations are the harmonic ones above 1300 cm⁻¹, of the atoms around the reacting bonds alone. A slab's gap and edges are those of the whole thin slab at its k-points, surface states and underside included, so they aren't the material's own. Where a molecule has no bound empty level, its LUMO is a state of its box. The dipole is the whole cell's, and is positive where its positive end is on top. Bader's charges are from VASP's smooth valence density, in basins that critic2 found, and in tests lay up to 0.23 e from those of our DFT code (about 6% of Si's, and 10% of H's). ", "in_order": [{"state": "the surface before the step", "is": "a minimum", "lengths_Å": {"Si84–O74": 1.62}, "bonded_neighbours_Å": {"O74": "Si84 1.62, Si60 1.65", "Si84": "F113 1.59, O74 1.62, O78 1.62, N77 1.70"}, "bader_charges_e": {"O74": -1.63, "Si84": 3.23}, "gap_eV": {"r²SCAN+rVV10": 4.48, "HSE06-D3(BJ)": 5.28}, "band_edges_from_the_vacuum_eV": {"r²SCAN+rVV10": {"highest_filled": -6.01, "lowest_empty": -1.52}, "HSE06-D3(BJ)": {"highest_filled": -6.67, "lowest_empty": -1.39}}, "dipole_e_Å": -0.38, "angles_deg": {"Si84–O74–Si60": 125}}, {"state": "the first arriving gas", "is": "a molecule of HF", "lengths_Å": {"F114–H115": 0.92}, "stiff_vibrations_per_cm": [4055], "bonded_neighbours_Å": {"F114": "H115 0.92", "H115": "F114 0.92"}, "bader_charges_e": {"F114": -0.77, "H115": 0.77}, "homo_lumo_gap_eV": {"r²SCAN+rVV10": 9.72, "HSE06-D3(BJ)": 10.73}}, {"state": "the second arriving gas", "is": "a molecule of H₂O", "lengths_Å": {"O116–H117": 0.96}, "stiff_vibrations_per_cm": [1629, 3778, 3882], "bonded_neighbours_Å": {"O116": "H117 0.96, H118 0.96", "H117": "O116 0.96"}, "bader_charges_e": {"O116": -1.25, "H117": 0.62}, "homo_lumo_gap_eV": {"r²SCAN+rVV10": 7.19, "HSE06-D3(BJ)": 7.95}}, {"state": "the adsorbed complex", "is": "a minimum off the path, the lowest that was found with the gas whole, which may lie at another site", "energy_eV": -1.56, "lengths_Å": {"O116–H115": 4.02, "F114–H115": 0.97, "O116–H117": 0.97, "H115–N79": 1.66, "O116–H110": 1.62}, "stiff_vibrations_per_cm": [1659, 2953, 3559, 3782], "bonded_neighbours_Å": {"N79": "H98 1.03, Si75 1.72, Si62 1.73", "H110": "O109 1.00", "F114": "H115 0.97", "H115": "F114 0.97", "O116": "H118 0.96, H117 0.97", "H117": "O116 0.97"}, "bader_charges_e": {"N79": -2.01, "H110": 0.71, "F114": -0.83, "H115": 0.75, "O116": -1.29, "H117": 0.67, "sum over the atoms from the gas": -0.06}, "gap_eV": {"r²SCAN+rVV10": 4.49, "HSE06-D3(BJ)": 5.29}, "dipole_e_Å": -0.67}, {"state": "the path's start", "is": "a minimum", "energy_eV": -1.34, "lengths_Å": {"Si84–F114": 3.25, "O116–H115": 1.44, "O74–H117": 3.27, "F114–H115": 1.0, "O116–H117": 0.99, "Si84–O74": 1.62}}, {"state": "saddle 1", "is": "a saddle", "energy_eV": -0.68, "lengths_Å": {"Si84–F114": 1.8, "O116–H115": 1.04, "O74–H117": 3.24, "F114–H115": 1.41, "O116–H117": 1.05, "Si84–O74": 1.69}, "angles_deg": {"H115–F114–Si84": 111, "O74–Si84–F114": 84, "F114–H115–O116": 176, "H117–O116–H115": 108, "O116–H117–O74": 70, "Si84–O74–H117": 108}, "stiff_vibrations_per_cm": [1635, 1722, 2239, 2542, 3429], "bonded_neighbours_Å": {"O74": "Si60 1.62, Si84 1.69", "Si84": "F113 1.65, F114 1.80, O74 1.69, O78 1.73, N77 1.73", "F114": "Si84 1.80", "H115": "O116 1.04", "O116": "H118 0.98, H115 1.04, H117 1.05", "H117": "O116 1.05"}, "bader_charges_e": {"O74": -1.62, "Si84": 3.25, "F114": -0.84, "H115": 0.72, "O116": -1.35, "H117": 0.7}, "gap_eV": {"r²SCAN+rVV10": 4.34, "HSE06-D3(BJ)": 5.07}, "dipole_e_Å": -0.08}, {"state": "intermediate 1", "is": "a minimum", "energy_eV": -1.05, "lengths_Å": {"Si84–F114": 1.67, "O116–H115": 1.0, "O74–H117": 3.09, "F114–H115": 1.57, "O116–H117": 1.05, "Si84–O74": 1.74}}, {"state": "saddle 2", "is": "a saddle", "energy_eV": -0.64, "lengths_Å": {"Si84–F114": 1.68, "O116–H115": 1.02, "O74–H117": 1.9, "F114–H115": 1.46, "O116–H117": 0.99, "Si84–O74": 1.78}, "angles_deg": {"H115–F114–Si84": 118, "O74–Si84–F114": 87, "F114–H115–O116": 164, "H117–O116–H115": 99, "O116–H117–O74": 128, "Si84–O74–H117": 118}, "imaginary_wavenumber_per_cm": 324, "stiff_vibrations_per_cm": [1671, 1701, 2810, 2941, 3362], "bonded_neighbours_Å": {"O74": "Si60 1.64, Si84 1.78", "Si84": "O78 1.65, O74 1.78, F114 1.68, F113 1.73, N77 1.72", "F114": "Si84 1.68", "H115": "O116 1.02", "O116": "H117 0.99, H118 1.02, H115 1.02", "H117": "O116 0.99"}, "bader_charges_e": {"O74": -1.62, "Si84": 3.25, "F114": -0.84, "H115": 0.71, "O116": -1.33, "H117": 0.72}, "gap_eV": {"r²SCAN+rVV10": 4.34, "HSE06-D3(BJ)": 5.01}, "dipole_e_Å": 0.05}, {"state": "intermediate 2", "is": "a minimum", "energy_eV": -1.25, "lengths_Å": {"Si84–F114": 1.6, "O116–H115": 0.98, "O74–H117": 1.06, "F114–H115": 3.46, "O116–H117": 1.41, "Si84–O74": 1.95}, "stiff_vibrations_per_cm": [1492, 1581, 2203, 3341, 3721], "bonded_neighbours_Å": {"O74": "H117 1.06, Si60 1.67, Si84 1.95", "Si84": "F114 1.60, F113 1.70, O78 1.65, O74 1.95, N77 1.71", "F114": "Si84 1.60", "H115": "O116 0.98", "O116": "H118 0.97, H115 0.98", "H117": "O74 1.06"}, "bader_charges_e": {"O74": -1.56, "Si84": 3.25, "F114": -0.85, "H115": 0.69, "O116": -1.31, "H117": 0.69}, "gap_eV": {"r²SCAN+rVV10": 4.51, "HSE06-D3(BJ)": 5.31}, "dipole_e_Å": -0.16}, {"state": "saddle 3", "is": "a saddle", "energy_eV": -0.88, "lengths_Å": {"Si84–F114": 1.58, "O116–H115": 0.98, "O74–H117": 0.97, "F114–H115": 3.96, "O116–H117": 2.88, "Si84–O74": 2.38}, "angles_deg": {"H115–F114–Si84": 123, "O74–Si84–F114": 76, "F114–H115–O116": 97, "H117–O116–H115": 78, "O116–H117–O74": 131, "Si84–O74–H117": 120}, "stiff_vibrations_per_cm": [1552, 3452, 3718, 3812], "bonded_neighbours_Å": {"O74": "H117 0.97, Si60 1.66", "Si84": "F114 1.58, F113 1.64, O78 1.63, N77 1.69", "F114": "Si84 1.58", "H115": "O116 0.98", "O116": "H118 0.96, H115 0.98", "H117": "O74 0.97"}, "bader_charges_e": {"O74": -1.48, "Si84": 3.23, "F114": -0.84, "H115": 0.69, "O116": -1.34, "H117": 0.68}, "gap_eV": {"r²SCAN+rVV10": 4.52, "HSE06-D3(BJ)": 5.31}, "dipole_e_Å": -0.2}, {"state": "the path's end", "is": "a minimum", "energy_eV": -1.01, "lengths_Å": {"Si84–F114": 1.58, "O116–H115": 0.98, "O74–H117": 0.97, "F114–H115": 4.29, "O116–H117": 3.99, "Si84–O74": 2.4}, "stiff_vibrations_per_cm": [1669, 3495, 3661, 3716], "bonded_neighbours_Å": {"O74": "H117 0.97, Si60 1.66", "Si84": "F114 1.58, F113 1.64, O78 1.63, N77 1.69", "F114": "Si84 1.58", "H115": "O116 0.98", "O116": "H118 0.97, H115 0.98", "H117": "O74 0.97"}, "bader_charges_e": {"O74": -1.48, "Si84": 3.23, "F114": -0.84, "H115": 0.68, "O116": -1.35, "H117": 0.67}, "gap_eV": {"r²SCAN+rVV10": 4.53, "HSE06-D3(BJ)": 5.31}, "dipole_e_Å": -0.33}, {"state": "the surface after the step", "is": "a minimum", "lengths_Å": {"Si84–F114": 1.58, "O74–H117": 0.97, "Si84–O74": 2.38}, "stiff_vibrations_per_cm": [3757], "bonded_neighbours_Å": {"O74": "H117 0.97, Si60 1.66", "Si84": "F114 1.58, F113 1.64, O78 1.63, N77 1.69", "F114": "Si84 1.58", "H117": "O74 0.97"}, "bader_charges_e": {"O74": -1.48, "Si84": 3.23, "F114": -0.84, "H117": 0.68}, "gap_eV": {"r²SCAN+rVV10": 4.52, "HSE06-D3(BJ)": 5.3}, "band_edges_from_the_vacuum_eV": {"r²SCAN+rVV10": {"highest_filled": -5.84, "lowest_empty": -1.32}, "HSE06-D3(BJ)": {"highest_filled": -6.53, "lowest_empty": -1.23}}, "dipole_e_Å": -0.25}, {"state": "the leaving gas", "is": "a molecule of H₂O", "lengths_Å": {"O116–H115": 0.96}, "stiff_vibrations_per_cm": [1637, 3787, 3890], "bonded_neighbours_Å": {"H115": "O116 0.96", "O116": "H118 0.96, H115 0.96"}, "bader_charges_e": {"H115": 0.62, "O116": -1.25}, "homo_lumo_gap_eV": {"r²SCAN+rVV10": 7.19, "HSE06-D3(BJ)": 7.95}}]}, "structures": {"about": "Positions in Å of the reacting groups and the atoms that hold them, with the vacuum along +z. The minima and saddles are r²SCAN+rVV10's. The slab is periodic in its plane, so two bonded atoms may be printed a cell apart.", "the path's start": "Si60 5.92 0.18 13.46; O74 6.60 1.03 14.69; N77 4.36 2.45 14.90; O78 6.80 3.73 14.90; Si84 6.00 2.39 15.34; F113 6.23 2.30 16.91; F114 4.26 0.16 16.93; H115 5.16 -0.12 17.25; O116 6.49 -0.46 17.68; H117 6.85 -1.17 17.10; H118 7.02 0.33 17.50", "saddle 1": "Si60 5.94 0.23 13.48; O74 6.67 1.14 14.61; N77 4.33 2.43 14.96; O78 6.79 3.63 14.75; Si84 5.96 2.35 15.55; F113 6.08 3.24 16.94; F114 5.72 1.02 16.73; H115 6.91 0.28 16.90; O116 7.76 -0.30 17.07; H117 7.62 -1.23 16.60; H118 8.58 0.14 16.73", "saddle 2": "Si60 5.93 0.22 13.52; O74 6.54 1.04 14.79; N77 4.39 2.37 14.80; O78 7.06 3.56 14.79; Si84 5.95 2.56 15.51; F113 5.37 3.88 16.47; F114 6.46 1.95 16.99; H115 7.49 0.92 16.98; O116 8.10 0.16 16.72; H117 7.77 0.00 15.80; H118 9.07 0.47 16.69", "saddle 3": "Si60 5.92 0.14 13.44; O74 6.66 0.92 14.70; N77 4.44 2.41 14.84; O78 7.00 3.64 15.01; Si84 5.78 2.86 15.76; F113 5.23 4.12 16.66; F114 6.23 1.94 16.96; H115 8.21 -1.45 16.45; O116 9.10 -1.07 16.43; H117 7.61 0.73 14.75; H118 9.15 -0.27 16.96", "the path's end": "Si60 5.92 0.15 13.43; O74 6.68 0.94 14.67; N77 4.42 2.41 14.85; O78 6.97 3.65 15.00; Si84 5.76 2.87 15.76; F113 5.22 4.12 16.67; F114 6.21 1.94 16.95; H115 8.55 -1.65 16.73; O116 9.41 -1.54 17.17; H117 7.64 0.92 14.56; H118 9.59 -0.59 17.15"}, "run_times": ["r²SCAN+rVV10 relaxation in VASP, with the learned potential PET-MAD choosing the steps (113 atoms): 473 s on 16 vCPUs (AMD EPYC).", "r²SCAN+rVV10 single point in VASP, after a rough start in RPBE, 28 runs (113 to 118 atoms): 183 to 973 s each on 32 vCPUs (AMD EPYC, Intel Xeon).", "search for the lowest product with the learned potential PET-MAD and D3(BJ), 2 runs (115 to 118 atoms): 416 to 466 s each on 16 vCPUs (AMD EPYC).", "search for the step's paths with the learned potential PET-MAD and D3(BJ) (118 atoms): 6,765 s on 16 vCPUs (Intel Xeon).", "starts for a second search with the learned potential PET-MAD and D3(BJ) (118 atoms): 491 s on 8 vCPUs (AMD EPYC).", "searches for saddles and their ends with a learned potential, and not DFT (118 atoms): 252 s on one shared H100.", "r²SCAN+rVV10 relaxation in VASP, with the learned potential PET-MAD choosing the steps, 15 runs (113 to 118 atoms): 210 to 609 s each on 32 vCPUs (AMD EPYC, Intel Xeon).", "r²SCAN+rVV10 relaxation of a molecule in VASP, with the learned potential PET-MAD choosing the steps, 4 runs (2 to 3 atoms): 79 to 187 s each on 8 vCPUs (AMD EPYC, Intel Xeon).", "r²SCAN+rVV10 single point of a molecule in VASP, after a rough start in RPBE, 4 runs (2 to 3 atoms): 86 to 94 s each on 8 vCPUs (AMD EPYC, Intel Xeon).", "r²SCAN+rVV10 search for saddles and their ends in VASP, with the learned potential PET-MAD choosing the steps (118 atoms): 19,416 s on 32 vCPUs (AMD EPYC).", "first guesses at the step's saddles with the learned potential PET-MAD and D3(BJ) (115 atoms): 449 s on 16 vCPUs (AMD EPYC).", "relaxations with a learned potential, and not DFT (115 atoms): 57 s on one shared H100.", "checks of the proposed structures with the learned potential PET-MAD and D3(BJ) (115 atoms): 29 s on 8 vCPUs (AMD EPYC).", "rev-vdW-DF2 single point in VASP, after a rough start in RPBE, 13 runs (113 to 118 atoms): 126 to 471 s each on 16 vCPUs (AMD EPYC, Intel Xeon).", "RPBE single point in VASP, after a rough start in RPBE, 13 runs (113 to 118 atoms): 120 to 446 s each on 16 vCPUs (AMD EPYC, Intel Xeon).", "HSE06-D3(BJ) single point in VASP, after a rough start in RPBE, 13 runs (113 to 118 atoms): 245 to 508 s each on 32 vCPUs (AMD EPYC, Intel Xeon).", "rev-vdW-DF2 single point of a molecule in VASP, after a rough start in RPBE, 4 runs (2 to 3 atoms): 27 to 42 s each on 8 vCPUs (AMD EPYC, Intel Xeon).", "RPBE single point of a molecule in VASP, after a rough start in RPBE, 4 runs (2 to 3 atoms): 15 to 21 s each on 8 vCPUs (AMD EPYC, Intel Xeon).", "HSE06-D3(BJ) single point of a molecule in VASP, after a rough start in RPBE, 4 runs (2 to 3 atoms): 25 to 35 s each on 8 vCPUs (AMD EPYC, Intel Xeon).", "r²SCAN+rVV10 force constants by finite differences in VASP, 14 runs (113 to 118 atoms): 1,636 to 8,516 s each on 32 vCPUs (AMD EPYC, Intel Xeon).", "r²SCAN+rVV10 force constants by finite differences in VASP, 4 runs (2 to 3 atoms): 263 to 431 s each on 8 vCPUs (AMD EPYC, Intel Xeon).", "search for adsorbed complexes with the learned potential PET-MAD and D3(BJ), 6 runs (118 atoms): 653 to 1,062 s each on 16 vCPUs (AMD EPYC, Intel Xeon).", "r²SCAN+rVV10 search for a saddle and its ends in VASP, with the learned potential PET-MAD choosing the steps, 3 runs (118 atoms): 1,382 to 1,741 s each on 32 vCPUs (Intel Xeon)."]}